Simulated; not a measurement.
{"material": "TaNi₂ on CdS(10-10)", "family": "metallic compounds on III–V and II–VI semiconductors", "design": {"semiconductor": "CdS", "face": "(10-10)", "contact": "TaNi2"}, "name": "TaNi₂ on CdS(10-10)", "semiconductor": "CdS", "semiconductor_face": "(10-10)", "contact": "TaNi2", "contact_structure": "relaxed from COD 1522278", "contact_space_group": "I4/mmm", "spin": "none, so any magnetic order is left out", "terminating_element": null, "segregated_element": null, "method": "Periodic cells of alternating semiconductor and contact, each with two interfaces and its own orientation of the contact, which takes the strain. The learned potential PET-MAD chose each cell's endings and arrangement. Our DFT code then relaxed all but the semiconductor's middle in r²SCAN (PAW, 480 eV). A barrier joins r²SCAN's Fermi level to the bulk's HSE06 band edges through the electrostatic potential in that middle, with spin–orbit coupling in the valence edge. It and the interface energy are means of the cell's two interfaces. The interface energy is against the bulk semiconductor and the strained contact, whose strain energy is the learned potential's, at the chemical potentials given, which are in the middle of any range that is left free, and against the pure element for any added atoms. That with no reservoir has each cell at the potentials that favour it least, of those that the two crystals allow. A relaxation has settled once its forces are under 0.12 eV/Å and the next step promises under 0.03 eV, or once they are under 0.35 eV/Å and two steps have gained under 0.03 eV.", "check_against_measurements": {"summary": "This method failed its comparison with measurements on such contacts. Against 47 published barriers of cleanly laid contacts on III–V crystals, nearly all pure metals and two on an antimony-covered face, it was 0.30 eV off (root mean square), and 0.19 eV too low on average. The difference between two contacts on one crystal was 0.22 eV off, which is worse than the 0.17 eV of predicting none, though the difference between two semiconductors under one metal did beat that. These compounds, the ordered alloys and interface energies are unchecked. So these values are this method's, and aren't known to be a real contact's.", "properties": {}}, "notes": ["every interface is clean and at 0 K; the search lets the outer 3 to 4 Å of each crystal mix, which for a reactive metal can take up most or all of the contact, as that may be only 11 Å thick", "the search is short and can miss the lowest arrangement, and the barriers have no image lowering or band bending", "the k-mesh is shifted to leave out the zone's centre, so states at a band's very edge aren't sampled; a negative barrier means that the Fermi level lies in the band, and its size is rough", "VASP supplied the band edges' small steps from the k-mesh to the true extrema, and the spin–orbit shift", "the comparison with measurements above has no II–VI crystal; in a separate one, electron barriers on ZnS, ZnTe and CdTe were nearly 0.4 eV too low"], "caution": "Some of these results are doubtful; see the notes after them.", "electron_barrier_eV": 0.32, "hole_barrier_eV": 1.84, "hse06_band_gap_eV": 2.16, "interface_energy_J_per_m2": 0.85, "interface_energy_with_no_reservoir_J_per_m2": 1.36, "values_are": "means over the cells", "cells_without_a_result": 0, "barrier_standard_error_eV": 0.38, "barrier_standard_error_is": "from these cells' scatter", "chemical_potentials_against_the_elements_eV": {"Cd": -0.81, "S": -0.81, "Ta": -0.48, "Ni": -0.24}, "cells": [{"contact_face": "(110)", "contact_strains_percent": [6.6, 1.6], "area_angstrom2": 56.5, "formula": "Cd21Ni43S28Ta21", "electron_barrier_eV": 0.7, "hole_barrier_eV": 1.46, "interface_energy_J_per_m2": 0.45, "rough_electron_barriers_at_the_semiconductors_upper_and_lower_faces_from_the_field_in_its_middle_eV": [-0.05, 1.46], "depth_of_the_deepest_atom_whose_bonding_differs_from_the_bulks_angstrom": 3.6, "k_mesh": [4, 4, 1], "largest_force_eV_per_angstrom": 0.085, "relaxation_settled": true, "thickest_mixed_layer_angstrom": 0.5, "contact_atoms": 64, "contact_atoms_over_3.6_angstrom_from_the_semiconductors": 44, "structure_from_the_learned_potential": {"lattice_angstrom": [[4.17, 6.778, 0.0], [-4.17, 6.778, 0.0], [2.204, -2.973, 36.94]], "species": ["Ta", "Ni", "Ta", "Ni", "Ta", "Ni", "Ni", "Ni", "Ni", "Ni", "Ni", "Ni", "Ni", "Ta", "Ni", "Ni", "Ta", "Ta", "S", "S", "S", "S", "S", "S", "Cd", "Cd", "Cd", "S", "Cd", "S", "Cd", "S", "Cd", "S", "Cd", "S", "Cd", "S", "Cd", "S", "Cd", "S", "Cd", "S", "Cd", "S", "Cd", "S", "Cd", "S", "Cd", "S", "Cd", "S", "Cd", "S", "Cd", "S", "S", "Cd", "S", "Cd", "Cd", "Ni", "S", "S", "S", "S", "Ni", "Ta", "Ta", "Ni", "Ni", "Ta", "Ni", "Ni", "Ni", "Ni", "Ni", "Ni", "Ni", "Ta", "Ta", "Ta", "Ni", "Ni", "Ta", "Ta", "Ta", "Ni", "Ni", "Ni", "Ni", "Ni", "Ni", "Ta", "Ta", "Ta", "Ni", "Ni", "Ni", "Ni", "Ni", "Ni", "Ta", "Ta", "Ta", "Ni", "Ni", "Ni", "Ni", "Ni", "Ni"], "cartesian_positions_angstrom": [[0.187, 13.265, -14.165], [1.569, 11.136, -14.18], [0.169, 4.148, -14.12], [-1.235, 11.102, -14.16], [0.15, 8.688, -14.046], [1.476, 6.521, -14.122], [-1.166, 6.539, -14.068], [2.918, 8.757, -13.938], [-2.658, 8.728, -13.888], [2.915, 6.115, -12.191], [-1.333, 3.968, -12.142], [1.658, 3.87, -12.125], [-2.581, 6.173, -12.09], [0.179, 10.897, -12.074], [1.451, 8.611, -11.822], [-1.151, 8.409, -11.79], [0.263, 6.185, -11.831], [0.059, 1.723, -11.668], [0.142, 3.994, -10.539], [2.286, 7.132, -10.402], [-2.475, 7.372, -10.287], [0.052, 9.468, -10.265], [-2.082, 4.13, -7.89], [2.104, 4.082, -7.861], [-2.12, 6.558, -7.561], [2.094, 6.502, -7.514], [-0.008, 3.458, -6.669], [-0.022, 0.851, -6.608], [0.03, 10.198, -6.663], [-0.005, 7.594, -6.642], [0.0, 0.003, -4.214], [0.0, 11.004, -4.214], [0.0, 6.781, -4.214], [0.0, 4.226, -4.214], [2.085, 3.392, -3.01], [-2.085, 7.615, -3.01], [-2.085, 3.392, -3.01], [2.085, 7.615, -3.01], [-2.085, 6.781, -0.602], [-2.085, 4.226, -0.602], [2.085, 6.781, -0.602], [2.085, 4.226, -0.602], [0.0, 10.169, 0.602], [0.0, 7.615, 0.602], [0.0, 3.392, 0.602], [0.0, 0.837, 0.602], [0.0, 6.781, 3.01], [0.0, 4.226, 3.01], [0.0, 0.003, 3.01], [0.0, 11.004, 3.01], [-2.085, 3.392, 4.214], [2.085, 7.615, 4.214], [2.085, 3.392, 4.214], [-2.085, 7.615, 4.214], [2.098, 6.754, 6.57], [2.081, 4.202, 6.661], [-2.024, 6.732, 6.578], [-2.166, 4.19, 6.672], [0.043, 0.956, 7.613], [-0.055, 9.951, 7.767], [0.039, 7.424, 7.866], [-0.046, 3.517, 7.859], [3.948, 6.977, 9.903], [0.361, 7.046, 10.103], [1.756, 8.764, 10.168], [-0.396, 11.051, 10.237], [-0.056, 4.789, 10.296], [-1.754, 7.94, 10.642], [1.082, 10.197, 11.804], [-1.732, 5.712, 11.936], [-1.89, 10.116, 11.933], [-0.391, 12.355, 12.112], [-0.426, 3.366, 12.08], [2.361, 7.829, 12.198], [1.041, 5.626, 12.168], [-3.351, 7.868, 12.272], [-0.283, 7.976, 12.336], [-0.424, 10.124, 13.984], [-3.154, 5.636, 14.162], [-0.468, 5.604, 14.163], [0.988, 3.308, 14.15], [-1.835, 3.384, 14.145], [2.39, 5.609, 14.256], [-1.796, 7.902, 14.3], [-0.439, 1.074, 14.38], [0.994, 7.856, 14.382], [2.363, 7.981, 16.436], [-1.82, 5.702, 16.379], [-1.787, 10.241, 16.336], [-3.17, 8.076, 16.447], [0.965, 5.786, 16.387], [0.954, 10.289, 16.265], [-0.454, 8.03, 16.459], [-0.402, 12.567, 16.414], [-0.448, 3.536, 16.309], [-1.819, 3.419, 18.514], [-1.816, 7.914, 18.554], [2.353, 5.647, 18.56], [0.986, 3.397, 18.46], [0.988, 7.912, 18.566], [-3.185, 5.657, 18.589], [-0.429, 10.176, 18.483], [-0.435, 1.136, 18.566], [-0.431, 5.649, 18.581], [-1.804, 5.624, 20.738], [-1.831, 10.14, 20.674], [2.363, 7.878, 20.679], [0.957, 5.566, 20.789], [0.97, 10.067, 20.66], [-3.178, 7.776, 20.68], [-0.431, 12.312, 20.763], [-0.392, 3.282, 20.642], [-0.446, 7.814, 20.675]]}, "structure_relaxed_in_r2scan": {"lattice_angstrom": [[4.17, 6.778, 0.0], [-4.17, 6.778, 0.0], [2.188, -3.098, 36.907]], "species": ["Ta", "Ni", "Ta", "Ni", "Ta", "Ni", "Ni", "Ni", "Ni", "Ni", "Ni", "Ni", "Ni", "Ta", "Ni", "Ni", "Ta", "Ta", "S", "S", "S", "S", "S", "S", "Cd", "Cd", "Cd", "S", "Cd", "S", "Cd", "S", "Cd", "S", "Cd", "S", "Cd", "S", "Cd", "S", "Cd", "S", "Cd", "S", "Cd", "S", "Cd", "S", "Cd", "S", "Cd", "S", "Cd", "S", "Cd", "S", "Cd", "S", "S", "Cd", "S", "Cd", "Cd", "Ni", "S", "S", "S", "S", "Ni", "Ta", "Ta", "Ni", "Ni", "Ta", "Ni", "Ni", "Ni", "Ni", "Ni", "Ni", "Ni", "Ta", "Ta", "Ta", "Ni", "Ni", "Ta", "Ta", "Ta", "Ni", "Ni", "Ni", "Ni", "Ni", "Ni", "Ta", "Ta", "Ta", "Ni", "Ni", "Ni", "Ni", "Ni", "Ni", "Ta", "Ta", "Ta", "Ni", "Ni", "Ni", "Ni", "Ni", "Ni"], "cartesian_positions_angstrom": [[0.172, 13.285, -14.137], [1.503, 11.018, -14.127], [0.134, 4.157, -14.086], [-1.226, 11.0, -14.122], [0.134, 8.689, -14.007], [1.435, 6.421, -14.066], [-1.167, 6.448, -14.018], [2.93, 8.67, -13.922], [-2.683, 8.684, -13.867], [2.891, 6.149, -12.168], [-1.356, 3.968, -12.113], [1.621, 3.897, -12.115], [-2.582, 6.182, -12.073], [0.144, 10.951, -11.999], [1.455, 8.609, -11.808], [-1.18, 8.439, -11.783], [0.237, 6.186, -11.769], [0.073, 1.707, -11.648], [0.124, 3.977, -10.529], [2.228, 7.088, -10.35], [-2.461, 7.341, -10.252], [0.079, 9.402, -10.257], [-2.076, 4.147, -7.894], [2.112, 4.095, -7.868], [-2.107, 6.579, -7.561], [2.098, 6.522, -7.541], [0.001, 3.455, -6.672], [-0.016, 0.862, -6.607], [0.036, 10.199, -6.663], [0.008, 7.608, -6.63], [0.0, 0.003, -4.214], [0.0, 11.004, -4.214], [0.0, 6.781, -4.214], [0.0, 4.226, -4.214], [2.085, 3.392, -3.01], [-2.085, 7.615, -3.01], [-2.085, 3.392, -3.01], [2.085, 7.615, -3.01], [-2.085, 6.781, -0.602], [-2.085, 4.226, -0.602], [2.085, 6.781, -0.602], [2.085, 4.226, -0.602], [0.0, 10.169, 0.602], [0.0, 7.615, 0.602], [0.0, 3.392, 0.602], [0.0, 0.837, 0.602], [0.0, 6.781, 3.01], [0.0, 4.226, 3.01], [0.0, 0.003, 3.01], [0.0, 11.004, 3.01], [-2.085, 3.392, 4.214], [2.085, 7.615, 4.214], [2.085, 3.392, 4.214], [-2.085, 7.615, 4.214], [2.12, 6.726, 6.562], [2.117, 4.178, 6.671], [-2.018, 6.738, 6.588], [-2.145, 4.2, 6.659], [0.047, 0.968, 7.603], [0.001, 9.925, 7.788], [0.064, 7.393, 7.876], [-0.033, 3.533, 7.873], [3.894, 6.948, 9.884], [0.465, 7.011, 10.105], [1.745, 8.82, 10.18], [-0.392, 11.048, 10.198], [-0.045, 4.762, 10.308], [-1.788, 7.913, 10.635], [1.025, 10.22, 11.807], [-1.753, 5.68, 11.901], [-1.93, 10.14, 11.884], [-0.435, 12.344, 12.098], [-0.43, 3.324, 12.112], [2.313, 7.817, 12.207], [1.003, 5.623, 12.173], [-3.359, 7.841, 12.23], [-0.367, 7.94, 12.328], [-0.479, 10.197, 13.96], [-3.204, 5.754, 14.151], [-0.532, 5.744, 14.121], [0.986, 3.502, 14.145], [-1.89, 3.463, 14.147], [2.384, 5.657, 14.253], [-1.869, 7.966, 14.279], [-0.466, 1.314, 14.31], [0.975, 7.996, 14.341], [2.329, 7.928, 16.417], [-1.848, 5.654, 16.367], [-1.838, 10.19, 16.339], [-3.232, 7.882, 16.415], [0.935, 5.651, 16.375], [0.911, 10.168, 16.298], [-0.49, 7.896, 16.401], [-0.45, 12.417, 16.412], [-0.48, 3.392, 16.324], [-1.86, 3.43, 18.503], [-1.85, 7.935, 18.533], [2.312, 5.666, 18.555], [0.956, 3.422, 18.472], [0.933, 7.938, 18.534], [-3.224, 5.678, 18.566], [-0.478, 10.195, 18.498], [-0.47, 1.166, 18.545], [-0.468, 5.668, 18.563], [-1.846, 5.684, 20.711], [-1.862, 10.206, 20.678], [2.316, 7.937, 20.657], [0.923, 5.737, 20.782], [0.93, 10.24, 20.668], [-3.213, 7.964, 20.679], [-0.473, 12.506, 20.761], [-0.443, 3.451, 20.64], [-0.485, 7.982, 20.675]]}}, {"contact_face": "(101)", "contact_strains_percent": [-1.1, -4.2], "area_angstrom2": 113.1, "formula": "Cd64Ni73S67Ta36", "electron_barrier_eV": -0.06, "hole_barrier_eV": 2.23, "interface_energy_J_per_m2": 1.25, "k_mesh": [4, 2, 1], "largest_force_eV_per_angstrom": 0.076, "relaxation_settled": true, "thickest_mixed_layer_angstrom": 0.4, "contact_atoms": 109, "contact_atoms_over_3.6_angstrom_from_the_semiconductors": 63, "structure_from_the_learned_potential": {"lattice_angstrom": [[-8.341, 0.0, 0.0], [-4.17, -13.555, 0.0], [0.601, 5.046, 41.258]], "species": ["Ni", "Ni", "Ni", "Ni", "Ni", "Ni", "Ni", "Ni", "Ni", "Ni", "Ni", "Ni", "Ni", "Ni", "Ni", "Ni", "Ni", "Ni", "Ta", "Ta", "Ta", "Ta", "Ta", "Ta", "Ta", "Ta", "Ta", "Ni", "Ni", "Ni", "Ni", "Ni", "Ni", "Ni", "Ni", "Ni", "S", "S", "S", "S", "Ni", "S", "Cd", "Cd", "Cd", "Cd", "Cd", "S", "Cd", "Cd", "Cd", "S", "S", "S", "S", "S", "S", "S", "Cd", "Cd", "Cd", "Cd", "Cd", "Cd", "S", "Cd", "S", "Cd", "S", "S", "Cd", "S", "Cd", "S", "Cd", "S", "Cd", "S", "Cd", "S", "Cd", "S", "Cd", "S", "Cd", "S", "Cd", "S", "Cd", "S", "Cd", "S", "Cd", "S", "Cd", "S", "Cd", "S", "Cd", "S", "Cd", "S", "Cd", "S", "Cd", "S", "Cd", "S", "Cd", "S", "Cd", "S", "Cd", "S", "Cd", "S", "Cd", "S", "Cd", "S", "Cd", "S", "Cd", "S", "Cd", "S", "Cd", "S", "Cd", "S", "Cd", "S", "Cd", "S", "S", "S", "S", "Cd", "S", "Cd", "Cd", "Cd", "Cd", "Cd", "Cd", "Cd", "S", "S", "S", "S", "S", "S", "S", "Cd", "Cd", "S", "Cd", "Cd", "Cd", "Cd", "Cd", "Cd", "S", "S", "S", "S", "S", "S", "Ni", "Ni", "Ni", "Ni", "Ni", "Ni", "Ni", "Ni", "Ni", "Ta", "Ta", "Ta", "Ta", "Ta", "Ta", "Ta", "Ta", "Ta", "Ni", "Ni", "Ni", "Ni", "Ni", "Ni", "Ni", "Ni", "Ni", "Ni", "Ni", "Ni", "Ni", "Ni", "Ni", "Ni", "Ni", "Ni", "Ta", "Ta", "Ta", "Ta", "Ta", "Ta", "Ta", "Ta", "Ta", "Ni", "Ni", "Ni", "Ni", "Ni", "Ni", "Ni", "Ni", "Ni", "Ni", "Ni", "Ni", "Ni", "Ni", "Ni", "Ni", "Ni", "Ni", "Ta", "Ta", "Ta", "Ta", "Ta", "Ta", "Ta", "Ta", "Ta"], "cartesian_positions_angstrom": [[-7.144, -11.321, -18.111], [-3.007, -0.681, -18.166], [-11.348, -12.794, -18.111], [-7.129, -2.248, -18.094], [-7.119, -5.379, -17.998], [-2.96, -6.76, -18.005], [-7.092, -8.202, -18.011], [-11.264, -9.762, -18.02], [-2.918, -3.866, -17.976], [-5.376, -12.824, -17.104], [-5.396, -0.671, -17.119], [-9.471, -8.206, -17.036], [-1.19, -2.159, -17.122], [-5.318, -9.82, -17.07], [-9.521, -11.367, -17.065], [-5.317, -3.847, -17.018], [-9.484, -5.429, -16.953], [-5.283, -6.77, -16.951], [-7.691, -9.819, -16.103], [-7.676, -3.772, -16.089], [-3.564, -2.192, -16.123], [-3.54, -11.308, -16.056], [-7.721, -12.778, -16.045], [-7.738, -0.761, -16.049], [-3.499, -8.291, -15.976], [-3.492, -5.259, -15.911], [-7.573, -6.831, -15.875], [-9.998, -9.791, -15.136], [-1.727, -3.501, -15.15], [-5.877, -2.272, -15.126], [-5.87, -11.362, -15.037], [-1.701, -0.76, -15.025], [-10.075, -12.749, -15.006], [-5.795, -8.663, -14.974], [-5.835, -5.14, -14.932], [-9.87, -7.078, -14.906], [-8.884, -5.145, -14.377], [-4.357, -0.697, -14.142], [-4.207, -12.856, -14.03], [-3.442, -6.77, -13.938], [-8.156, -8.515, -13.917], [-6.484, -7.059, -13.642], [-8.153, -11.153, -13.562], [-7.976, -2.449, -13.552], [-3.925, -3.611, -13.535], [-3.798, -9.909, -13.512], [-8.375, -6.794, -11.678], [-8.396, -9.454, -11.616], [-4.162, -0.331, -11.432], [-4.251, -6.883, -11.364], [-4.168, -13.443, -11.333], [-4.211, -2.833, -11.198], [-4.206, -9.428, -11.148], [-8.38, -2.452, -11.144], [-2.048, -6.066, -10.332], [-6.354, -12.75, -10.32], [-10.328, -12.764, -10.313], [-6.347, -6.05, -10.236], [-6.423, -10.178, -10.178], [-10.353, -10.201, -10.147], [-2.072, -3.545, -10.07], [-6.357, -3.53, -10.053], [-6.258, -13.579, -7.853], [-10.425, -13.578, -7.846], [-6.277, -9.381, -7.8], [-10.403, -6.824, -7.851], [-10.401, -9.374, -7.785], [-6.268, -6.827, -7.789], [-2.082, -2.578, -7.758], [-6.25, -2.573, -7.74], [-4.172, -10.188, -6.599], [-4.173, -12.744, -6.668], [-8.334, -10.216, -6.564], [-8.339, -12.761, -6.651], [-8.339, -3.413, -6.57], [-8.351, -5.965, -6.638], [-4.163, -3.435, -6.571], [-4.153, -5.989, -6.663], [-8.341, -6.774, -4.214], [-8.341, -9.329, -4.214], [-4.17, -6.774, -4.214], [-4.17, -9.329, -4.214], [-8.341, -13.552, -4.214], [-4.17, -2.551, -4.214], [-4.17, -13.552, -4.214], [-8.341, -2.551, -4.214], [-10.426, -10.163, -3.01], [-10.426, -12.718, -3.01], [-6.256, -10.163, -3.01], [-6.256, -12.718, -3.01], [-6.256, -3.386, -3.01], [-6.256, -5.94, -3.01], [-2.085, -3.386, -3.01], [-2.085, -5.94, -3.01], [-6.256, -6.774, -0.602], [-6.256, -9.329, -0.602], [-2.085, -6.774, -0.602], [-10.426, -9.329, -0.602], [-6.256, -13.552, -0.602], [-2.085, -2.551, -0.602], [-10.426, -13.552, -0.602], [-6.256, -2.551, -0.602], [-8.341, -10.163, 0.602], [-8.341, -12.718, 0.602], [-4.17, -10.163, 0.602], [-4.17, -12.718, 0.602], [-4.17, -3.386, 0.602], [-4.17, -5.94, 0.602], [-8.341, -3.386, 0.602], [-8.341, -5.94, 0.602], [-4.17, -6.774, 3.01], [-4.17, -9.329, 3.01], [-8.341, -6.774, 3.01], [-8.341, -9.329, 3.01], [-4.17, -13.552, 3.01], [-8.341, -2.551, 3.01], [-8.341, -13.552, 3.01], [-4.17, -2.551, 3.01], [-6.256, -10.163, 4.214], [-6.256, -12.718, 4.214], [-10.426, -10.163, 4.214], [-10.426, -12.718, 4.214], [-2.085, -3.386, 4.214], [-2.085, -5.94, 4.214], [-6.256, -3.386, 4.214], [-6.256, -5.94, 4.214], [-2.085, -6.82, 6.576], [-10.403, -9.371, 6.671], [-6.242, -6.828, 6.566], [-6.239, -9.376, 6.656], [-10.414, -13.578, 6.577], [-6.268, -2.575, 6.641], [-6.257, -13.594, 6.579], [-2.145, -2.59, 6.655], [-8.328, -5.966, 7.731], [-4.17, -5.966, 7.761], [-4.167, -12.744, 7.757], [-8.372, -3.412, 7.778], [-8.334, -12.774, 7.8], [-8.317, -10.225, 7.85], [-4.153, -10.2, 7.85], [-4.222, -3.413, 7.884], [-8.228, -6.802, 10.077], [-8.24, -0.106, 10.094], [-4.18, -6.808, 10.114], [-4.201, -0.162, 10.143], [-8.366, -2.629, 10.216], [-8.199, -9.361, 10.3], [-4.21, -9.366, 10.315], [-4.322, -2.685, 10.378], [-10.385, -12.554, 11.16], [-2.028, -5.999, 11.197], [-6.218, -12.965, 11.244], [-10.372, -9.988, 11.353], [-2.107, -3.441, 11.388], [-6.215, -6.095, 11.406], [-6.214, -10.452, 11.447], [-6.4, -3.53, 11.641], [-6.463, -7.42, 13.524], [-2.102, -6.511, 13.596], [-10.545, -12.378, 13.598], [-2.062, -0.092, 13.619], [-7.929, -3.407, 13.759], [-2.522, -3.163, 14.043], [-10.028, -9.346, 14.1], [-5.86, -10.663, 14.152], [-5.652, -1.408, 14.2], [-5.248, -4.892, 14.679], [-8.476, -1.492, 15.019], [-8.526, -5.104, 15.025], [-4.212, -9.27, 15.078], [-8.412, -10.733, 15.086], [-4.369, -2.942, 15.1], [-4.286, -6.714, 15.167], [-8.452, -7.79, 15.171], [-4.26, -12.215, 15.178], [-4.195, -0.099, 15.264], [-6.744, -3.23, 15.908], [-2.483, -4.776, 15.986], [-6.544, -9.205, 16.112], [-10.731, -10.766, 16.135], [-2.38, -1.684, 16.092], [-6.574, -12.175, 16.17], [-6.596, -0.198, 16.166], [-2.385, -7.818, 16.224], [-6.64, -6.29, 16.224], [-9.013, -3.316, 17.023], [-4.812, -4.637, 17.041], [-8.943, -12.172, 17.15], [-0.606, -0.182, 17.127], [-8.968, -6.23, 17.165], [-8.892, -9.315, 17.208], [-4.732, -10.686, 17.198], [-4.751, -7.875, 17.25], [-4.784, -1.762, 17.186], [-7.2, -1.823, 18.054], [-3.024, -6.159, 18.082], [-2.985, -3.293, 18.06], [-7.165, -4.626, 18.074], [-3.003, -0.202, 18.099], [-7.108, -10.732, 18.211], [-11.318, -12.217, 18.176], [-7.142, -7.806, 18.249], [-2.924, -9.328, 18.28], [-5.384, -0.238, 19.128], [-1.209, -1.747, 19.102], [-5.364, -3.23, 19.132], [-9.546, -4.712, 19.131], [-5.366, -6.196, 19.112], [-9.518, -7.732, 19.181], [-5.33, -9.283, 19.243], [-9.499, -10.791, 19.229], [-5.356, -12.288, 19.176], [-7.752, -0.277, 20.117], [-3.57, -1.742, 20.12], [-7.747, -3.222, 20.162], [-3.573, -4.71, 20.171], [-7.74, -6.13, 20.13], [-3.562, -7.657, 20.134], [-7.711, -9.311, 20.259], [-3.552, -10.866, 20.264], [-7.744, -12.328, 20.175], [-1.771, -0.258, 21.166], [-5.934, -1.73, 21.165], [-1.774, -3.21, 21.187], [-5.934, -4.686, 21.204], [-10.103, -6.173, 21.18], [-5.957, -7.662, 21.1], [-10.136, -9.242, 21.145], [-5.938, -10.88, 21.249], [-10.11, -12.389, 21.224], [-4.136, -0.264, 22.214], [-8.321, -1.736, 22.198], [-4.133, -3.22, 22.217], [-8.307, -4.706, 22.212], [-4.151, -6.222, 22.167], [-8.352, -7.723, 22.137], [-4.171, -9.245, 22.143], [-8.334, -10.807, 22.212], [-4.143, -12.337, 22.252]]}, "structure_relaxed_in_r2scan": {"lattice_angstrom": [[-8.341, 0.0, 0.0], [-4.17, -13.555, 0.0], [0.571, 5.051, 41.235]], "species": ["Ni", "Ni", "Ni", "Ni", "Ni", "Ni", "Ni", "Ni", "Ni", "Ni", "Ni", "Ni", "Ni", "Ni", "Ni", "Ni", "Ni", "Ni", "Ta", "Ta", "Ta", "Ta", "Ta", "Ta", "Ta", "Ta", "Ta", "Ni", "Ni", "Ni", "Ni", "Ni", "Ni", "Ni", "Ni", "Ni", "S", "S", "S", "S", "Ni", "S", "Cd", "Cd", "Cd", "Cd", "Cd", "S", "Cd", "Cd", "Cd", "S", "S", "S", "S", "S", "S", "S", "Cd", "Cd", "Cd", "Cd", "Cd", "Cd", "S", "Cd", "S", "Cd", "S", "S", "Cd", "S", "Cd", "S", "Cd", "S", "Cd", "S", "Cd", "S", "Cd", "S", "Cd", "S", "Cd", "S", "Cd", "S", "Cd", "S", "Cd", "S", "Cd", "S", "Cd", "S", "Cd", "S", "Cd", "S", "Cd", "S", "Cd", "S", "Cd", "S", "Cd", "S", "Cd", "S", "Cd", "S", "Cd", "S", "Cd", "S", "Cd", "S", "Cd", "S", "Cd", "S", "Cd", "S", "Cd", "S", "Cd", "S", "Cd", "S", "Cd", "S", "Cd", "S", "S", "S", "S", "Cd", "S", "Cd", "Cd", "Cd", "Cd", "Cd", "Cd", "Cd", "S", "S", "S", "S", "S", "S", "S", "Cd", "Cd", "S", "Cd", "Cd", "Cd", "Cd", "Cd", "Cd", "S", "S", "S", "S", "S", "S", "Ni", "Ni", "Ni", "Ni", "Ni", "Ni", "Ni", "Ni", "Ni", "Ta", "Ta", "Ta", "Ta", "Ta", "Ta", "Ta", "Ta", "Ta", "Ni", "Ni", "Ni", "Ni", "Ni", "Ni", "Ni", "Ni", "Ni", "Ni", "Ni", "Ni", "Ni", "Ni", "Ni", "Ni", "Ni", "Ni", "Ta", "Ta", "Ta", "Ta", "Ta", "Ta", "Ta", "Ta", "Ta", "Ni", "Ni", "Ni", "Ni", "Ni", "Ni", "Ni", "Ni", "Ni", "Ni", "Ni", "Ni", "Ni", "Ni", "Ni", "Ni", "Ni", "Ni", "Ta", "Ta", "Ta", "Ta", "Ta", "Ta", "Ta", "Ta", "Ta"], "cartesian_positions_angstrom": [[-7.126, -11.311, -18.107], [-2.974, -0.704, -18.122], [-11.31, -12.772, -18.074], [-7.112, -2.259, -18.05], [-7.104, -5.353, -18.009], [-2.942, -6.789, -18.026], [-7.078, -8.21, -18.01], [-11.259, -9.766, -18.032], [-2.913, -3.803, -17.985], [-5.361, -12.797, -17.094], [-5.388, -0.705, -17.121], [-9.464, -8.229, -17.055], [-1.156, -2.17, -17.055], [-5.307, -9.827, -17.064], [-9.503, -11.324, -17.03], [-5.292, -3.842, -17.0], [-9.489, -5.408, -16.986], [-5.288, -6.762, -16.97], [-7.675, -9.814, -16.1], [-7.668, -3.783, -16.079], [-3.568, -2.201, -16.099], [-3.546, -11.265, -16.037], [-7.728, -12.781, -16.06], [-7.735, -0.75, -16.044], [-3.495, -8.282, -15.989], [-3.483, -5.259, -15.929], [-7.588, -6.831, -15.882], [-10.03, -9.768, -15.136], [-1.765, -3.538, -15.149], [-5.929, -2.276, -15.126], [-5.915, -11.385, -15.033], [-1.723, -0.723, -15.061], [-10.1, -12.753, -15.085], [-5.808, -8.651, -14.994], [-5.829, -5.157, -14.976], [-9.889, -7.076, -14.948], [-8.89, -5.141, -14.35], [-4.425, -0.689, -14.126], [-4.312, -12.844, -14.02], [-3.453, -6.733, -13.929], [-8.162, -8.515, -13.917], [-6.494, -7.07, -13.631], [-8.217, -11.147, -13.581], [-8.04, -2.433, -13.565], [-3.97, -3.632, -13.552], [-3.822, -9.852, -13.507], [-8.367, -6.753, -11.743], [-8.393, -9.444, -11.592], [-4.144, -0.333, -11.492], [-4.25, -6.863, -11.398], [-4.172, -13.391, -11.382], [-4.18, -2.837, -11.186], [-4.188, -9.412, -11.102], [-8.357, -2.408, -11.112], [-2.032, -6.066, -10.317], [-6.362, -12.75, -10.304], [-10.318, -12.772, -10.308], [-6.345, -6.036, -10.219], [-6.42, -10.176, -10.21], [-10.329, -10.208, -10.161], [-2.034, -3.544, -10.098], [-6.335, -3.517, -10.076], [-6.256, -13.587, -7.874], [-10.423, -13.58, -7.869], [-6.278, -9.379, -7.793], [-10.392, -6.827, -7.874], [-10.397, -9.376, -7.77], [-6.263, -6.826, -7.812], [-2.081, -2.583, -7.75], [-6.247, -2.57, -7.727], [-4.175, -10.192, -6.622], [-4.172, -12.748, -6.656], [-8.33, -10.222, -6.581], [-8.338, -12.765, -6.639], [-8.337, -3.419, -6.589], [-8.345, -5.966, -6.621], [-4.161, -3.445, -6.591], [-4.146, -5.996, -6.649], [-8.341, -6.774, -4.214], [-8.341, -9.329, -4.214], [-4.17, -6.774, -4.214], [-4.17, -9.329, -4.214], [-8.341, -13.552, -4.214], [-4.17, -2.551, -4.214], [-4.17, -13.552, -4.214], [-8.341, -2.551, -4.214], [-10.426, -10.163, -3.01], [-10.426, -12.718, -3.01], [-6.256, -10.163, -3.01], [-6.256, -12.718, -3.01], [-6.256, -3.386, -3.01], [-6.256, -5.94, -3.01], [-2.085, -3.386, -3.01], [-2.085, -5.94, -3.01], [-6.256, -6.774, -0.602], [-6.256, -9.329, -0.602], [-2.085, -6.774, -0.602], [-10.426, -9.329, -0.602], [-6.256, -13.552, -0.602], [-2.085, -2.551, -0.602], [-10.426, -13.552, -0.602], [-6.256, -2.551, -0.602], [-8.341, -10.163, 0.602], [-8.341, -12.718, 0.602], [-4.17, -10.163, 0.602], [-4.17, -12.718, 0.602], [-4.17, -3.386, 0.602], [-4.17, -5.94, 0.602], [-8.341, -3.386, 0.602], [-8.341, -5.94, 0.602], [-4.17, -6.774, 3.01], [-4.17, -9.329, 3.01], [-8.341, -6.774, 3.01], [-8.341, -9.329, 3.01], [-4.17, -13.552, 3.01], [-8.341, -2.551, 3.01], [-8.341, -13.552, 3.01], [-4.17, -2.551, 3.01], [-6.256, -10.163, 4.214], [-6.256, -12.718, 4.214], [-10.426, -10.163, 4.214], [-10.426, -12.718, 4.214], [-2.085, -3.386, 4.214], [-2.085, -5.94, 4.214], [-6.256, -3.386, 4.214], [-6.256, -5.94, 4.214], [-2.08, -6.824, 6.598], [-10.401, -9.375, 6.661], [-6.245, -6.836, 6.584], [-6.238, -9.382, 6.648], [-10.416, -13.581, 6.598], [-6.27, -2.575, 6.626], [-6.254, -13.598, 6.602], [-2.146, -2.592, 6.643], [-8.325, -5.963, 7.723], [-4.171, -5.968, 7.745], [-4.165, -12.747, 7.755], [-8.371, -3.409, 7.806], [-8.334, -12.773, 7.79], [-8.317, -10.228, 7.881], [-4.149, -10.204, 7.878], [-4.225, -3.417, 7.902], [-8.224, -6.802, 10.1], [-8.242, -0.104, 10.13], [-4.183, -6.818, 10.124], [-4.217, -0.157, 10.167], [-8.369, -2.627, 10.213], [-8.186, -9.36, 10.3], [-4.204, -9.369, 10.313], [-4.335, -2.682, 10.361], [-10.387, -12.516, 11.136], [-2.034, -5.992, 11.159], [-6.232, -12.948, 11.224], [-10.362, -9.94, 11.427], [-2.121, -3.43, 11.426], [-6.209, -6.083, 11.38], [-6.21, -10.437, 11.516], [-6.398, -3.514, 11.697], [-6.385, -7.425, 13.54], [-2.076, -6.462, 13.599], [-10.52, -12.401, 13.61], [-2.04, -0.121, 13.614], [-7.925, -3.394, 13.761], [-2.531, -3.192, 14.033], [-9.973, -9.346, 14.085], [-5.785, -10.671, 14.148], [-5.672, -1.44, 14.213], [-5.276, -4.872, 14.678], [-8.474, -1.495, 15.04], [-8.52, -5.086, 15.053], [-4.209, -9.249, 15.132], [-8.37, -10.684, 15.146], [-4.338, -2.939, 15.169], [-4.224, -6.635, 15.189], [-8.396, -7.794, 15.158], [-4.228, -12.212, 15.179], [-4.167, -0.166, 15.254], [-6.725, -3.226, 15.911], [-2.471, -4.774, 16.003], [-6.536, -9.218, 16.129], [-10.732, -10.769, 16.131], [-2.367, -1.687, 16.099], [-6.577, -12.204, 16.143], [-6.604, -0.206, 16.172], [-2.364, -7.801, 16.199], [-6.646, -6.282, 16.225], [-8.995, -3.313, 17.044], [-4.792, -4.649, 17.081], [-8.961, -12.201, 17.089], [-0.623, -0.17, 17.113], [-8.983, -6.23, 17.156], [-8.899, -9.295, 17.204], [-4.74, -10.716, 17.194], [-4.762, -7.862, 17.208], [-4.783, -1.734, 17.218], [-7.213, -1.804, 18.068], [-3.019, -6.215, 18.093], [-2.992, -3.251, 18.084], [-7.17, -4.648, 18.089], [-3.006, -0.192, 18.114], [-7.136, -10.756, 18.19], [-11.327, -12.225, 18.17], [-7.154, -7.793, 18.222], [-2.953, -9.313, 18.232], [-5.395, -0.221, 19.149], [-1.213, -1.733, 19.114], [-5.381, -3.221, 19.13], [-9.56, -4.72, 19.12], [-5.375, -6.211, 19.122], [-9.539, -7.745, 19.179], [-5.352, -9.278, 19.222], [-9.515, -10.788, 19.205], [-5.371, -12.279, 19.177], [-7.756, -0.244, 20.124], [-3.582, -1.72, 20.111], [-7.756, -3.227, 20.146], [-3.576, -4.712, 20.142], [-7.748, -6.163, 20.114], [-3.572, -7.694, 20.133], [-7.734, -9.286, 20.209], [-3.559, -10.829, 20.217], [-7.745, -12.318, 20.173], [-1.786, -0.241, 21.18], [-5.949, -1.729, 21.164], [-1.79, -3.22, 21.171], [-5.949, -4.706, 21.185], [-10.125, -6.185, 21.167], [-5.971, -7.692, 21.125], [-10.134, -9.258, 21.18], [-5.95, -10.835, 21.223], [-10.123, -12.338, 21.225], [-4.146, -0.25, 22.202], [-8.33, -1.732, 22.177], [-4.151, -3.225, 22.185], [-8.322, -4.708, 22.171], [-4.156, -6.229, 22.148], [-8.355, -7.721, 22.132], [-4.171, -9.246, 22.147], [-8.334, -10.793, 22.188], [-4.156, -12.31, 22.224]]}}], "notes_on_the_results": {"notes": ["in cell 1 the two interfaces together are rich in the semiconductor's anions, as the search could choose among a face's endings and add atoms; a real contact with fewer to draw on could have another barrier", "at electron barriers under 0.18 eV the Fermi level is inside r²SCAN's own conduction band, whose electrons may hold the barrier up", "the search could add or remove atoms at the chemical potentials given, as if from a reservoir, and the interface energy includes what that gained; had the two crystals been their only source, with pure elements left over, the same cells would give 1.36 J/m², or less if those elements reacted in turn", "the calculated gap is 0.2 to 0.4 eV narrower than the measured one"]}, "run_times": ["structure search with the learned potential PET-MAD, 3 runs (113 to 240 atoms): 912 to 1,594 s each on 16 vCPUs (AMD EPYC).", "r²SCAN relaxation in our DFT code (113 atoms): 294 s on 16 vCPUs (AMD EPYC).", "r²SCAN single point in our DFT code (113 atoms): 555 s on 16 vCPUs (AMD EPYC).", "r²SCAN relaxation in our DFT code (240 atoms): 527 s on 60 vCPUs (AMD EPYC).", "r²SCAN single point in our DFT code (240 atoms): 332 s on 60 vCPUs (AMD EPYC)."]}